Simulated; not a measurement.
{"formula": "YPdAg2", "space_group": "Cmcm", "property": "optical response and colour of a metal", "method": {"name": "r²SCAN", "program": "dft", "known_error": "In our tests on 21 metals, its reflectance near 633 nm missed the measured one by 4 percentage points in the median, but by 19 to 28 in copper, TiN and AuAl₂, and in an earlier test by 38 in VN."}, "notes": ["The spectrum is that of independent particles, without local fields or spin–orbit coupling. The free electrons' damping isn't calculated, but taken as 0.1 eV. The transitions between bands are smeared by 0.1 eV, and their lifetimes, which would smooth peaks and dips, are left out.", "A reflectance is a flat surface's at normal incidence, and the colour is that of its mirror reflection in daylight. They and ε are means over polarisations. The film is free-standing and has that mean ε, and the sunlight is AM1.5G. The sphere is far smaller than the wavelength, and a value for a range is a mean over photon energy.", "r²SCAN puts the filled d bands of Ag too high, so any transitions from them begin too low, in a true metal by some tenths of an eV.", "The lowest plasmon is taken as the first energy at which ε₁ rises through zero with an ε₂ under 2, or under 5 if that zero is sharp. The strongest peak of energy loss can lie far higher."], "caution": "The crystal's structure or ground state is in some doubt; see the notes after the results.", "values": {"unscreened_plasma_energy_of_free_electrons_eV": 4.3, "least_unscreened_plasma_energy_over_polarisations_eV": 3.01, "polarisation_of_plasmon_and_onset": "along c", "lowest_plasmon_eV": 7.85, "interband_onset_eV": null, "reflectance_percent": {"450 nm": 45, "550 nm": 53, "633 nm": 59, "650 nm": 61}, "permittivity_at_633_nm": {"ε1": -6.1, "ε2": 12}, "interband_ε2": {"0.5 eV": 60, "0.75 eV": 42, "1 eV": 38, "1.25 eV": 28, "1.5 eV": 23, "2 eV": 11, "3 eV": 9.1, "5 eV": 5.0}, "plasmonic_quality_−ε1/ε2_at_633_nm": 0.53, "colour_CIELAB": {"L*": 78, "a*": 1, "b*": 8, "C*": 8}, "sunlight_absorbed_by_an_opaque_piece_percent": 38, "daylight_through_a_10_nm_film_percent": 35, "width_of_hyperbolic_range_eV": 0.0, "absorption_of_a_small_sphere_in_water_um2_per_um3": {"400 to 700 nm": 24, "700 to 1350 nm": 5.0}, "mean_interband_ε2_from_800_to_2500_nm": 36}, "structure": {"cell": {"a": 4.235, "b": 9.739, "c": 7.76}, "sites": [["Y", "4c", 0, 0.0688, 0.25], ["Pd", "4c", 0, 0.7755, 0.25], ["Ag", "8f", 0, 0.3649, 0.0552]], "relaxed_in": "r²SCAN", "starting_structure": "a calculated one from the Alexandria database"}, "ground_state": {"method": "r²SCAN", "program": "dft", "energy_above_hull_meV_per_atom": 60, "magnetic_order": "none"}, "notes_on_the_results": {"notes": ["The free electrons' plasma energy is 4.30 eV (4.2 along a, 3.0 along b and 5.4 along c). The plasmon is given for light polarised along c, where the crystal conducts best. That polarisation's ε₁ first rises through zero at 5.13 eV, but with an ε₂ of 4.3 that is too damped to count as a plasmon. With such a loss a zero counts only if its width is under a fifth of its energy, and this one's width is 2.79 eV. The lowest zero that is sharp, or has little loss, is the plasmon at 7.85 eV. By axis, the lowest plasmons are: none under 8 eV (a zero at 0.90 eV is too damped) along a, none under 8 eV (a zero at 0.38 eV is too damped) along b and 7.85 eV (a zero at 5.13 eV is too damped) along c.", "For light polarised along c, the ε₂ of the transitions between bands is already over 1 at 0.3 eV, the lowest energy that is looked at, so no onset is given. A clear window, in which it stays under 1 just above the plasmon, is looked for only where the plasmon lies under 5 eV.", "At 633 nm, by axis, ε is −8.1 + 13i along a, −2.5 + 13i along b and −7.7 + 9.0i along c. Depending on the polarisation, it reflects 62% along a, 51% along b and 63% along c, a contrast of 13 points by the unrounded values.", "The absorption of a small sphere of it in water has no strong, clear peak between 0.5 and 5 eV, but rises to 79 μm² per μm³ by 5 eV. The sphere's plasmon needs ε₁ near −3.5 and a small ε₂.", "From 2.70 eV to 3.46 eV, ε₁ is negative for one polarisation and positive for another, and that is the widest of several such stretches. But to count as hyperbolic it has to be larger in size than ε₂ in both, and no such range is 0.05 eV wide. Within that stretch it comes nearest at 3.04 eV, where ε is −3.4 + 8.4i along a, 1.8 + 11i along b and −1.2 + 8.7i along c.", "The remaining notes are on the crystal's structure and ground state.", "Another structure of this formula, one from Alexandria in space group I4/mmm, lies 46 meV per atom below the crystal."]}, "run_times": {"this_property": ["r²SCAN single point with independent-particle optics (8 atoms, 400 k-points, 200-point k-mesh for the optics, 135 bands, k·p interpolation between the k-points): 1.8 min on 4 vCPUs (Intel Xeon)."]}}